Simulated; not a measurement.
{"title": "H(g) + F* → HF(g), at a surface Si atom on otherwise H-covered 4H-SiC(0001)", "sort": "abstraction by a radical", "process": "epitaxy on 4H-SiC from the vapour, or its doping, pretreatment or contamination", "equation": "H(g) + F* → HF(g)", "surface": "H-covered 4H-SiC(0001): the face that ends in Si. Each dangling bond bears H, except at the reacting site. The site is two neighbouring top atoms (Si and Si), of which the first bears F and the second H. The step takes place at the first of those two atoms. In the equation, * marks a group on the surface.", "molecules": ["atomic hydrogen"], "series": [{"series": "abstraction by a radical, as the reaction changes (crystal: 4H-SiC; face: (0001); cover of the other sites: H; other atom's group: H; at a surface Si atom)", "what_changes": "the reaction", "here": "H(g) + F* → HF(g)"}, {"series": "abstraction by a radical, as the face changes (reaction: H(g) + F* → HF(g); crystal: 4H-SiC; cover of the other sites: H; other atom's group: H)", "what_changes": "the face", "here": "(0001), at a surface Si atom"}], "method": {"slab": "The slab has 8 atomic layers, and was built at the bulk's r²SCAN+rVV10 lattice constants. Its lowest two layers are held, as is the underside's ending of H. The top's reconstruction and cover were chosen, and weren't tested against others. For this record DFT relaxed all but the 36 held atoms of the slab's 120 (Si₄₈C₄₈H₂₃F), in a periodic cell of 10.65 by 10.65 Å at 120° (0.98 nm²) that is 30 Å high.", "dft": "Plane-wave PAW DFT in our DFT code, with a cutoff of 570 eV (around which the plane waves fade out), a 2×2 mesh of k-points shifted from Γ by 0.5 and 0.5 of a step, Gaussian smearing of 0.02 eV and a dipole correction. Each gas is one molecule in a box, at the same cutoff. Structures were converged on r²SCAN+rVV10's own forces, to 0.03 eV/Å unless a doubt says otherwise, by our optimiser, in which a learned potential only chooses the next point. Each energy is then a single point with a search for lower electronic states, magnetic ones included. The values in HSE06-D3(BJ), rev-vdW-DF2 and RPBE are such single points on r²SCAN+rVV10's structures, and not those methods' own minima or saddles. RPBE has no dispersion term, so can put a state that dispersion binds, as it does a large adsorbed molecule, far too high.", "search": "Paths were searched with the potential PET-MAD (PET-MAD-S 1.6, learned from r²SCAN without spin), with D3(BJ) added. From 1 choice of reacting atoms it relaxed 99 poses with the bonds half made, tried to climb from 5 of them to saddles, and drove the bonds from 10 other starts, and found 5 paths, repeats included. One of the lowest paths was then tried in DFT. Each saddle has a negative curvature in DFT, and was followed down on both sides. A lower path, or another reaction altogether, may exist. Any barrier between the gas and the path's start wasn't searched for in DFT.", "clusters": "A value “on a cluster” is the slab's in HSE06-D3(BJ), plus the named method's less HSE06-D3(BJ)'s on C3H10FSi, which is cut from each structure around the reacting atoms, with H on its 9 cut bonds. A gas is its own cluster. Those runs are our DFT code's, all-electron and scalar-relativistic, with the functionals in x2c-TZVPPall with added diffuse functions, and with no counterpoise correction. CCSD(T) is on restricted Hartree–Fock orbitals, with a frozen core and frozen natural orbitals, in x2c-TZVPPall, and MP2 adds the step to x2c-QZVPPall with diffuse functions, without extrapolating. Whatever the cluster leaves out, such as most of a molecule's binding by dispersion, stays the hybrid's. As a test of the cut, the change from r²SCAN+rVV10 to HSE06-D3(BJ) in the reaction energy differs by 0.03 eV between cluster and slab, or 4% of that value.", "zero_point_terms": "They are harmonic, from the vibrations of 6 atoms at and around the reacting bonds, with all the others held. Each is for r²SCAN+rVV10's own states, and needn't suit a method whose value is between others.", "warnings": "The optimiser's points go through the program's interface for dynamics, which can warn of a trajectory's energy whenever the search jumps to an unrelated structure. A real change of electronic state at a given structure shows against its single point, and is then listed as a doubt."}, "known_errors": ["This sort of step missed our check against measurements. Against 3 measured activation energies for an H atom to take hydrogen from silicon or diamond, with zero-point terms added and the lowest of our mechanisms for each, r²SCAN+rVV10 was off by 0.15 eV on average (131% of their mean size), and too low in each. Most of that error is diamond's, as silicon has almost no barrier.", "In 94 random steps of this kind, a second search with two to four times the tries found a path more than 0.1 eV lower, or one with no barrier, in 6, where barriers averaged 1.0 eV. Six slower ones hadn't ended, and neither search can find a mechanism that wasn't among its routes.", "On our structures, mostly of non-metals, VASP's single points repeated 133 of r²SCAN+rVV10's barriers to 0.008 eV on average (1% of their mean size), and 159 reaction energies to 0.012 eV (1%). A finer k-mesh moved such values by under 0.01 eV on average (under 1%), and by 0.17 eV at most.", "Energies are electronic ones, extrapolated to no smearing, with no zero-point, thermal or entropy terms and no spin–orbit coupling. They hold for this slab and coverage, and the slab's size wasn't varied for this case."], "reacting_bonds": {"site_and_mechanism": "the radical bonds to the F atom", "bonds_to_form": ["H121–F119"], "bonds_to_break": ["Si5–F119"]}, "outcome": "One saddle was found on the path.", "values": [{"quantity": "barrier", "definition": "The energy of the saddle less that of intermediate 1.", "eV": {"r²SCAN+rVV10": 1.46, "CCSD(T) on a cluster": null, "HSE06-D3(BJ)": 1.5, "rev-vdW-DF2": 1.12, "RPBE": 1.25, "ωB97M-V on a cluster": null}, "agreement": "The slab's 3 methods with dispersion span 0.38 eV, or 26% of r²SCAN+rVV10's value.", "zero_point_term_to_add_eV": {"r²SCAN+rVV10": 0.01}}, {"quantity": "saddle's energy from the gas", "definition": "The energy of the saddle less that of the reactants apart. It's negative where the saddle lies below the gas's level.", "eV": {"r²SCAN+rVV10": 1.4, "CCSD(T) on a cluster": null, "HSE06-D3(BJ)": 1.47, "rev-vdW-DF2": 1.06, "RPBE": 1.31, "ωB97M-V on a cluster": null}, "agreement": "The slab's 3 methods with dispersion agree on the sign, and span 0.41 eV, or 29% of r²SCAN+rVV10's value. RPBE, without dispersion, has the same sign as r²SCAN+rVV10.", "zero_point_term_to_add_eV": {"r²SCAN+rVV10": 0.03}}, {"quantity": "reverse barrier", "definition": "The energy of the saddle less that of the path's end.", "eV": {"r²SCAN+rVV10": 0.85, "CCSD(T) on a cluster": null, "HSE06-D3(BJ)": 0.97, "rev-vdW-DF2": 0.73, "RPBE": 1.02, "ωB97M-V on a cluster": null}, "agreement": "The slab's 3 methods with dispersion span 0.24 eV, or 28% of r²SCAN+rVV10's value.", "zero_point_term_to_add_eV": {"r²SCAN+rVV10": -0.17}}, {"quantity": "largest rise", "definition": "Each method's own largest rise from one state to a later one, between the reactants and the products, among the states that it calculated. In r²SCAN+rVV10 it's from intermediate 1 to the saddle.", "eV": {"r²SCAN+rVV10": 1.46, "CCSD(T) on a cluster": null, "HSE06-D3(BJ)": 1.5, "rev-vdW-DF2": 1.12, "RPBE": 1.31, "ωB97M-V on a cluster": null}, "agreement": "The slab's 3 methods with dispersion span 0.38 eV, or 26% of r²SCAN+rVV10's value.", "zero_point_term_to_add_eV": {"r²SCAN+rVV10": 0.01}}, {"quantity": "adsorption energy", "definition": "The energy of intermediate 1 less that of the reactants apart. It's negative where the gas binds, before it reacts. Only places near the reacting sites were searched.", "eV": {"r²SCAN+rVV10": -0.06, "CCSD(T) on a cluster": -0.02, "HSE06-D3(BJ)": -0.03, "rev-vdW-DF2": -0.06, "RPBE": 0.06, "ωB97M-V on a cluster": 0.0}, "agreement": "The slab's 3 methods with dispersion agree on the sign, and span 0.03 eV. RPBE, without dispersion, has the opposite sign to r²SCAN+rVV10.", "zero_point_term_to_add_eV": {"r²SCAN+rVV10": 0.02}}, {"quantity": "reaction energy", "definition": "The energy of the products apart less that of the reactants apart. It's negative where the step releases energy. The surface after was relaxed from this path's end, and may not be in its lowest form.", "eV": {"r²SCAN+rVV10": 0.67, "CCSD(T) on a cluster": 0.73, "HSE06-D3(BJ)": 0.62, "rev-vdW-DF2": 0.44, "RPBE": 0.27, "ωB97M-V on a cluster": 0.83}, "agreement": "The slab's 3 methods with dispersion agree on the sign, and span 0.23 eV, or 34% of r²SCAN+rVV10's value. RPBE, without dispersion, has the same sign as r²SCAN+rVV10.", "zero_point_term_to_add_eV": {"r²SCAN+rVV10": 0.16}}, {"quantity": "reaction energy before anything leaves", "definition": "The energy of the path's end less that of the reactants apart.", "eV": {"r²SCAN+rVV10": 0.55, "CCSD(T) on a cluster": 0.65, "HSE06-D3(BJ)": 0.5, "rev-vdW-DF2": 0.32, "RPBE": 0.28, "ωB97M-V on a cluster": 0.72}, "agreement": "The slab's 3 methods with dispersion agree on the sign, and span 0.23 eV, or 42% of r²SCAN+rVV10's value. RPBE, without dispersion, has the same sign as r²SCAN+rVV10.", "zero_point_term_to_add_eV": {"r²SCAN+rVV10": 0.2}}, {"quantity": "desorption energy of what leaves", "definition": "The energy of the products apart less that of the path's end. It includes the surface's relaxation afterwards, and no barrier to it was searched for.", "eV": {"r²SCAN+rVV10": 0.12, "CCSD(T) on a cluster": 0.09, "HSE06-D3(BJ)": 0.12, "rev-vdW-DF2": 0.11, "RPBE": -0.01, "ωB97M-V on a cluster": 0.1}, "agreement": "The slab's 3 methods with dispersion agree on the sign, and span 0.01 eV, or 8% of r²SCAN+rVV10's value.", "zero_point_term_to_add_eV": {"r²SCAN+rVV10": -0.03}}], "rate_constants": {"about": "log₁₀ of rates in s⁻¹ over one saddle at one site, by harmonic transition-state theory. Each takes its method's energies, and r²SCAN+rVV10's quantum vibrations of the atoms that the zero-point terms cover, with those under 50 cm⁻¹ raised to that. The spread is that of the methods with dispersion. It isn't the whole error, since tunnelling, other paths, anharmonic motion and the other atoms' entropy are left out. None is given where a barrier is too low for the theory, or from a molecule that the method binds by under 3kT. They haven't been checked against measurements, and aren't rates of growth or etching.", "tables": [{"of": "From the gas over the saddle. It's for a free site and an ideal gas at 1 Torr, and holds while adsorbed molecules mostly desorb again. None is given where they would mostly fill the site.", "rates": [{"celsius": 1100, "log10_per_second": {"r²SCAN+rVV10": 0.6, "HSE06-D3(BJ)": 0.4, "rev-vdW-DF2": 1.9, "RPBE": 1.0}, "spread_in_decades": 1.5}, {"celsius": 1350, "log10_per_second": {"r²SCAN+rVV10": 1.4, "HSE06-D3(BJ)": 1.2, "rev-vdW-DF2": 2.5, "RPBE": 1.7}, "spread_in_decades": 1.3}, {"celsius": 1600, "log10_per_second": {"r²SCAN+rVV10": 2.1, "HSE06-D3(BJ)": 1.9, "rev-vdW-DF2": 3.0, "RPBE": 2.3}, "spread_in_decades": 1.1}]}]}, "notes": ["Where two minima follow each other on the path, the saddle between them wasn't located. They can differ in conformation or in bonding.", "CCSD(T) on a cluster gave no energy for the saddle. A closed shell or a doublet on the cluster can't stand for the slab's spin.", "rev-vdW-DF2's values are less sure, since the program warned of the saddle (changed spin).", "RPBE's values are less sure, since the program warned of the saddle (changed spin).", "ωB97M-V on a cluster gave no energy for the saddle. A closed shell or a doublet on the cluster can't stand for the slab's spin."], "states": {"about": "All of these are r²SCAN+rVV10's, unless a key names another method. An atom's number is its place in the cell, and a bonded neighbour is any atom within about 1.3 times the sum of the covalent radii, which at a saddle can be a mere contact. Energies count from the surface before the step, with any arriving gas far away. An imaginary wavenumber is from DFT's curvature along a direction that the optimiser's model gave, so its size is a lower limit. Stiff vibrations are the harmonic ones above 1300 cm⁻¹, of the atoms around the reacting bonds alone. Atoms' moments are Hirshfeld's. A slab's gap and edges are those of the whole thin slab at its k-points, surface states and underside included, so they aren't the material's own. Those points omit Γ, so they can overstate even the slab's gap, and serve only to compare states. Where a molecule has no bound empty level, its LUMO is a state of its box. The dipole is the whole cell's, and is positive where its positive end is on top.", "in_order": [{"state": "the surface before the step", "is": "a minimum", "lengths_Å": {"Si5–F119": 1.6}, "bonded_neighbours_Å": {"Si5": "F119 1.60, C15 1.86, C19 1.86, C18 1.86", "F119": "Si5 1.60"}, "bader_charges_e": {"Si5": 3.04, "F119": -0.88}, "gap_eV": {"r²SCAN+rVV10": 3.15, "HSE06-D3(BJ)": 3.75}, "band_edges_from_the_vacuum_eV": {"r²SCAN+rVV10": {"highest_filled": -6.36, "lowest_empty": -3.22}, "HSE06-D3(BJ)": {"highest_filled": -6.75, "lowest_empty": -3.0}}, "dipole_e_Å": -1.09}, {"state": "the arriving gas", "is": "an atom of H", "bonded_neighbours_Å": {"H121": "none"}, "bader_charges_e": {"H121": 0.0}, "moments_muB": {"molecule": 1.0, "H121": 1.0}}, {"state": "the path's start", "is": "a minimum", "energy_eV": -0.01, "lengths_Å": {"H121–F119": 5.83, "Si5–F119": 1.6}}, {"state": "intermediate 1", "is": "a minimum", "energy_eV": -0.06, "lengths_Å": {"H121–F119": 2.76, "Si5–F119": 1.6}, "bonded_neighbours_Å": {"Si5": "F119 1.60, C15 1.86, C18 1.86, C19 1.86", "F119": "Si5 1.60", "H121": "none"}, "bader_charges_e": {"Si5": 3.04, "F119": -0.88, "H121": 0.0}, "moments_muB": {"cell": 1.0, "H121": 0.9}, "gap_eV": {"r²SCAN+rVV10": 3.13, "HSE06-D3(BJ)": 3.74}, "dipole_e_Å": -1.1}, {"state": "the saddle", "is": "a saddle", "energy_eV": 1.4, "lengths_Å": {"H121–F119": 1.06, "Si5–F119": 1.89}, "angles_deg": {"Si5–F119–H121": 119}, "imaginary_wavenumber_per_cm": 846, "bonded_neighbours_Å": {"Si5": "C18 1.84, C19 1.84, C15 1.84, F119 1.89", "F119": "H121 1.06, Si5 1.89", "H121": "F119 1.06"}, "bader_charges_e": {"Si5": 2.85, "F119": -0.84, "H121": 0.46}, "moments_muB": {"cell": 1.0, "H121": 0.23, "Si5": 0.14, "F119": 0.11}, "gap_eV": {"r²SCAN+rVV10": 0.42, "HSE06-D3(BJ)": 0.65}, "dipole_e_Å": -0.96}, {"state": "the path's end", "is": "a minimum", "energy_eV": 0.55, "lengths_Å": {"H121–F119": 0.93, "Si5–F119": 3.54}, "stiff_vibrations_per_cm": [3905], "bonded_neighbours_Å": {"Si5": "C15 1.88, C19 1.88, C18 1.88", "F119": "H121 0.93", "H121": "F119 0.93"}, "bader_charges_e": {"Si5": 2.18, "F119": -0.74, "H121": 0.7}, "moments_muB": {"cell": 1.0, "Si5": 0.57}, "gap_eV": {"r²SCAN+rVV10": 1.71, "HSE06-D3(BJ)": 2.14}, "dipole_e_Å": -1.23}, {"state": "the surface after the step", "is": "a minimum", "bonded_neighbours_Å": {"Si5": "C18 1.88, C15 1.88, C19 1.88"}, "bader_charges_e": {"Si5": 2.16}, "moments_muB": {"cell": 1.0, "Si5": 0.59}, "gap_eV": {"r²SCAN+rVV10": 1.75, "HSE06-D3(BJ)": 2.18}, "band_edges_from_the_vacuum_eV": {"r²SCAN+rVV10": {"highest_filled": -5.32, "lowest_empty": -3.57}, "HSE06-D3(BJ)": {"highest_filled": -5.56, "lowest_empty": -3.38}}, "dipole_e_Å": -1.0}, {"state": "the leaving gas", "is": "a molecule of HF", "lengths_Å": {"H121–F119": 0.92}, "stiff_vibrations_per_cm": [4093], "bonded_neighbours_Å": {"F119": "H121 0.92", "H121": "F119 0.92"}, "bader_charges_e": {"F119": -0.72, "H121": 0.72}, "homo_lumo_gap_eV": {"r²SCAN+rVV10": 9.74, "HSE06-D3(BJ)": 10.74}}]}, "structures": {"about": "Positions in Å of the reacting groups and the atoms that hold them, with the vacuum along +z. The slab is periodic in its plane, so two bonded atoms may be printed a cell apart. The minima and saddles are r²SCAN+rVV10's.", "the path's start": "Si5 1.78 3.08 15.21; C15 0.89 1.54 14.63; C18 3.55 3.07 14.63; C19 0.89 4.61 14.63; F119 1.78 3.08 16.81; H121 4.76 4.79 21.52", "the saddle": "Si5 1.78 3.08 15.07; C15 0.88 1.53 14.63; C18 3.56 3.07 14.63; C19 0.88 4.62 14.63; F119 1.78 3.07 16.96; H121 2.28 3.85 17.47", "the path's end": "Si5 1.77 3.07 15.22; C15 0.88 1.53 14.62; C18 3.56 3.08 14.63; C19 0.88 4.62 14.62; F119 2.69 3.87 18.55; H121 3.36 4.17 17.98"}, "run_times": ["relaxations with the learned potential PET-MAD and D3(BJ) (120 atoms): 36 s on 8 vCPUs (AMD EPYC).", "search for the step's paths with the learned potential PET-MAD and D3(BJ) (121 atoms): 3,427 s on 16 vCPUs (AMD EPYC).", "r²SCAN+rVV10 relaxation in our DFT code, with the learned potential PET-MAD choosing the steps, 5 runs (119 to 121 atoms): 118 to 721 s each on 16 vCPUs (AMD EPYC, AMD EPYC 9755, Intel Xeon).", "r²SCAN+rVV10 single point in our DFT code, with a search for lower electronic states, 9 runs (119 to 121 atoms): 142 to 462 s each on 16 vCPUs (AMD EPYC, Intel Xeon).", "r²SCAN+rVV10 relaxation of a molecule in our DFT code, with the learned potential PET-MAD choosing the steps, 2 runs (1 to 2 atoms): 31 to 53 s each on 8 vCPUs (AMD EPYC, Intel Xeon).", "r²SCAN+rVV10 single point of a molecule in our DFT code, with a search for lower electronic states, 2 runs (1 to 2 atoms): 33 to 44 s each on 8 vCPUs (AMD EPYC, Intel Xeon).", "r²SCAN+rVV10 search for saddles and their ends in our DFT code, with the learned potential PET-MAD choosing the steps (121 atoms): 8,988 s on 16 vCPUs (Intel Xeon).", "rev-vdW-DF2 single point of a molecule in our DFT code, with a search for lower electronic states, 2 runs (1 to 2 atoms): 23 to 25 s each on 8 vCPUs (AMD EPYC, Intel Xeon).", "RPBE single point of a molecule in our DFT code, with a search for lower electronic states, 2 runs (1 to 2 atoms): 16 s each on 8 vCPUs (AMD EPYC, Intel Xeon).", "HSE06-D3(BJ) single point of a molecule in our DFT code, with a search for lower electronic states, 2 runs (1 to 2 atoms): 15 to 28 s each on 8 vCPUs (AMD EPYC, Intel Xeon).", "rev-vdW-DF2 single point in our DFT code, with a search for lower electronic states (120 atoms): 82 s on 16 vCPUs (Intel Xeon).", "RPBE single point in our DFT code, with a search for lower electronic states (120 atoms): 60 s on 16 vCPUs (Intel Xeon).", "HSE06-D3(BJ) single point in our DFT code, with a search for lower electronic states (120 atoms): 357 s on 16 vCPUs (AMD EPYC 9R45).", "rev-vdW-DF2 single points on 4 structures in our DFT code, with a search for lower electronic states (121 atoms): 1,007 s on 16 vCPUs (AMD EPYC 9755).", "RPBE single points on 4 structures in our DFT code, with a search for lower electronic states (121 atoms): 344 s on 16 vCPUs (AMD EPYC).", "HSE06-D3(BJ) single points on 4 structures in our DFT code, with a search for lower electronic states (121 atoms): 2,670 s on 16 vCPUs (Intel Xeon).", "r²SCAN+rVV10 force constants by finite differences in our DFT code, 5 runs (119 to 121 atoms): 345 to 3,654 s each on 16 vCPUs (AMD EPYC, Intel Xeon).", "r²SCAN+rVV10 force constants by finite differences in our DFT code, 2 runs (1 to 2 atoms): 40 to 71 s each on 8 vCPUs (AMD EPYC, Intel Xeon).", "single points of a molecule or a capped cluster in HSE06-D3(BJ), ωB97M-V, r²SCAN+rVV10, in a triple-zeta basis, in our DFT code, 6 runs (1 to 15 atoms): 3 to 19 s each on 8 vCPUs (AMD EPYC, Intel Xeon).", "CCSD(T) of a molecule or a capped cluster in a triple-zeta basis, with MP2 in a quadruple-zeta one, in our DFT code, 6 runs (1 to 15 atoms): 2 to 175 s each on 8 vCPUs (AMD EPYC, Intel Xeon)."]}